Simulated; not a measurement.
{"formula": "Y2CuZn2", "space_group": "C2/m", "property": "optical response and colour of a metal", "method": {"name": "r²SCAN", "program": "dft", "known_error": "In our tests on 21 metals, its reflectance near 633 nm missed the measured one by 4 percentage points in the median, but by 19 to 28 in copper, TiN and AuAl₂, and in an earlier test by 38 in VN."}, "notes": ["The spectrum is that of independent particles, without local fields or spin–orbit coupling. The free electrons' damping isn't calculated, but taken as 0.1 eV. The transitions between bands are smeared by 0.1 eV, and their lifetimes, which would smooth peaks and dips, are left out.", "A reflectance is a flat surface's at normal incidence, and the colour is that of its mirror reflection in daylight. They and ε are means over polarisations. The film is free-standing and has that mean ε, and the sunlight is AM1.5G. The sphere is far smaller than the wavelength, and a value for a range is a mean over photon energy.", "r²SCAN puts the filled d bands of Cu too high, so any transitions from them begin too low, in a true metal by some tenths of an eV.", "The lowest plasmon is taken as the first energy at which ε₁ rises through zero with an ε₂ under 2, or under 5 if that zero is sharp. The strongest peak of energy loss can lie far higher. Over 8 eV ε₁ often grazes zero, so the plasmon can be many eV wide, and another zero could have counted. Its energy hasn't been tested against measurement."], "values": {"unscreened_plasma_energy_of_free_electrons_eV": 2.93, "least_unscreened_plasma_energy_over_polarisations_eV": 2.39, "polarisation_of_plasmon_and_onset": "in the direction in which the crystal conducts best", "lowest_plasmon_eV": 12.8, "interband_onset_eV": null, "reflectance_percent": {"450 nm": 46, "550 nm": 57, "633 nm": 62, "650 nm": 63}, "permittivity_at_633_nm": {"ε1": -9.2, "ε2": 14}, "interband_ε2": {"0.5 eV": 94, "0.75 eV": 61, "1 eV": 44, "1.25 eV": 31, "1.5 eV": 23, "2 eV": 13, "3 eV": 7.1, "5 eV": 4.9}, "plasmonic_quality_−ε1/ε2_at_633_nm": 0.67, "colour_CIELAB": {"L*": 80, "a*": 0, "b*": 11, "C*": 11}, "sunlight_absorbed_by_an_opaque_piece_percent": 37, "daylight_through_a_10_nm_film_percent": 35, "width_of_hyperbolic_range_eV": 0.0, "absorption_of_a_small_sphere_in_water_um2_per_um3": {"400 to 700 nm": 26, "700 to 1350 nm": 5.2}, "mean_interband_ε2_from_800_to_2500_nm": 47}, "structure": {"cell": {"a": 9.867, "b": 4.417, "c": 10.554, "beta": 116.75}, "sites": [["Y", "4i", 0.0163, 0, 0.336], ["Y", "4i", 0.2, 0, 0.112], ["Cu", "4i", 0.2733, 0, 0.651], ["Zn", "4i", 0.3547, 0, 0.4364], ["Zn", "4i", 0.4963, 0, 0.1166]], "relaxed_in": "r²SCAN", "starting_structure": "a calculated one from the Alexandria database"}, "ground_state": {"method": "r²SCAN", "program": "dft", "energy_above_hull_meV_per_atom": 28, "magnetic_order": "none"}, "notes_on_the_results": {"notes": ["The free electrons' plasma energy is 2.93 eV (3.3 along b, 3.0 at 21° from c and 2.4 at 48° from a). The plasmon is given for light polarised in the direction in which the crystal conducts best. That polarisation's ε₁ first rises through zero at 2.85 eV, but with an ε₂ of 6.5 that is too damped to count as a plasmon. The lowest zero that is sharp, or has little loss, is the plasmon at 12.80 eV.", "Up to 8 eV, the mean ε₂ of the transitions between bands has a local peak of 6.2 at 6.4 eV. For light polarised in the direction in which the crystal conducts best, the ε₂ of the transitions between bands is already over 1 at 0.3 eV, the lowest energy that is looked at, so no onset is given. A clear window, in which it stays under 1 just above the plasmon, is looked for only where the plasmon lies under 5 eV.", "At 633 nm, by axis, ε is −16 + 21i at 8° from a, −6.6 + 10i along b and −5.4 + 10i nearly perpendicular to the ab plane. Depending on the polarisation, the reflectance runs from 56 to 71%, a contrast of 15 points.", "The absorption of a small sphere of it in water has no strong, clear peak between 0.5 and 5 eV, but rises to 83 μm² per μm³ by 5 eV. The sphere's plasmon needs ε₁ near −3.5 and a small ε₂.", "From 2.76 eV to 4.55 eV, ε₁ is negative for one polarisation and positive for another, and that is the widest of several such stretches. But to count as hyperbolic it has to be larger in size than ε₂ in both, and no such range is 0.05 eV wide. Within that stretch it comes nearest at 3.40 eV, where ε is −3.7 + 6.9i at 5° from a and 2.3 + 6.5i along b."]}, "run_times": {"this_property": ["r²SCAN single point with independent-particle optics (10 atoms, 300 k-points, 146 bands, k·p interpolation between the k-points): 48 s on 16 vCPUs (AMD EPYC)."]}}